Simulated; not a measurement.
{"formula": "MgZr(PO4)2·4H2O", "space_group": "P-1", "property": "lattice thermal conductivity", "of": {"temperature_K": 600}, "method": {"name": "the phonons' Boltzmann equation with three-phonon, four-phonon and isotope scattering, and wave-like tunnelling between branches, on forces from r²SCAN", "program": "The DFT code, phono3py 4.13 and FourPhonon 1.3, with our own scripts for the force constants", "known_error": "In our tests near 300 K, some in PBEsol, crystals that were too anharmonic for this method or had imaginary modes came out at 0.3 to 4 times the measured value."}, "notes": ["An element's sites are numbered in the order in which the structure lists them.", "Wavevectors q are in the reciprocal axes of the conventional cell.", "The remaining notes are on the crystal's structure and ground state.", "The gap in r²SCAN is typically 20 to 30% too narrow, by our tests."], "caution": "Some of these results are doubtful; see the notes after them.", "structure": {"cell": {"a": 5.259, "b": 9.394, "c": 9.626, "alpha": 97.14, "beta": 92.09, "gamma": 90.56}, "sites": [["Mg", "1a", 0, 0, 0], ["Mg", "1e", 0.5, 0.5, 0], ["Zr", "2i", 0.2436, 0.7529, 0.5096], ["H", "2i", 0.0549, 0.5904, 0.1256], ["H", "2i", 0.0874, 0.7702, 0.8332], ["H", "2i", 0.1778, 0.7405, 0.986], ["H", "2i", 0.2236, 0.1436, 0.8038], ["H", "2i", 0.3029, 0.6605, 0.2007], ["H", "2i", 0.3402, 0.2428, 0.0386], ["H", "2i", 0.4488, 0.3172, 0.1829], ["H", "2i", 0.4402, 0.0558, 0.8689], ["P", "2i", 0.2306, 0.0483, 0.3194], ["P", "2i", 0.2752, 0.4414, 0.6778], ["O", "2i", 0.0161, 0.1578, 0.3481], ["O", "2i", 0.0345, 0.3776, 0.599], ["O", "2i", 0.1604, 0.8138, 0.9223], ["O", "2i", 0.1626, 0.9092, 0.3803], ["O", "2i", 0.2263, 0.6286, 0.1078], ["O", "2i", 0.244, 0.449, 0.8358], ["O", "2i", 0.2636, 0.0145, 0.1622], ["O", "2i", 0.2769, 0.1054, 0.8886], ["O", "2i", 0.3284, 0.5934, 0.6393], ["O", "2i", 0.3557, 0.3347, 0.0981], ["O", "2i", 0.4779, 0.1149, 0.3897], ["O", "2i", 0.502, 0.3428, 0.6378]], "relaxed_in": "r²SCAN", "starting_structure": "a measured one from the Crystallography Open Database"}, "values": {"conductivity_W_per_m_K": null}, "ground_state": {"method": "r²SCAN", "program": "dft", "energy_above_hull_meV_per_atom": 0, "magnetic_order": "none"}, "notes_on_the_results": {"notes": ["The conductivity isn't settled, since at 600 K the calculated widths of its phonons are on average 86.1% of their frequencies, counting none as over 100%, and we trust this perturbation theory only up to 8%. Without four-phonon scattering, whose calculated rates are unsure once they are so high, the mean width would be 9.6%. The fitted force constants give no imaginary phonon.", "The solution itself came to 1.78 W/(m K), as a mean over directions. That and the figures below may be far off, and count as no values. In our tests, crystals that were too anharmonic mostly came out at 0.4 to 0.9 times their measured conductivities, but CuI at 4 times. The force constants were fitted to the forces in 142 randomly displaced supercells, with Born charges found by perturbation theory with r²SCAN.", "By direction, the solution came to 1.24 W/(m K) along a, 1.46 along b and 2.58 along c, and its principal values are 0.91, 1.46 and 2.96. The lowest lies 24° from a.", "The heat capacity is 3.15 MJ/(m³ K). In displacements as large as classical thermal motion's, the cubic forces are 23% of the harmonic ones. The strongest bonds set that figure, which says little of a loosely held atom. Over all the modes, most of which carry little heat, the phonons' widths are on average 86.1% of their frequencies, and would be 9.6% without four-phonon scattering. Four-phonon collisions make 86% of the scattering of those that carry the heat.", "Half of the heat is carried by phonons below 159 cm⁻¹, and nine tenths below 1118, in a spectrum that reaches 3775 and whose widest gap runs from 1689 to 3135. Half is carried by free paths of over 0.08 nm, in modes that hold 2.4% of the heat capacity. Half is carried by phonons that are faster than 2.0 km/s, and half by those that live longer than 0.05 ps. These medians follow whichever modes still carry the heat, so more scattering can raise them. Those figures are of the mean over directions. In the worst one, half of the heat is carried by modes that hold 1.4% of the heat capacity, and the carriers' velocities have a median component that way of 1.5 km/s, and their lifetimes a median of 0.05 ps. In the best, those are 0.94%, 1.4 km/s and 0.05 ps.", "By frequency, in steps of 200 cm⁻¹ from zero, the shares of the heat are 57, 11, 1, 1, 3 and 27%. By branch, counted from the lowest at each wavevector, the first 6 carry 8, 16, 3, 2, 1 and 1%, and the other 138 together 69%.", "These are the 8 modes with the largest shares of the heat on this mesh of 63 wavevectors, each with its number of equivalent wavevectors, its frequency, speed and lifetime, and their joint share: branch 2 at q = (1/7, 0, 0), ×2, 36 cm⁻¹, 4.2 km/s, 0.16 ps, 5.4%; branch 2 at q = (1/7, 1/3, 0), ×2, 56 cm⁻¹, 3.8 km/s, 0.11 ps, 3.5%; branch 2 at q = (0, 0, 1/3), ×2, 35 cm⁻¹, 2.8 km/s, 0.11 ps, 2.5%; branch 1 at q = (1/7, 0, 0), ×2, 30 cm⁻¹, 3.6 km/s, 0.08 ps, 2.0%; branch 2 at q = (1/7, 0, 1/3), ×2, 51 cm⁻¹, 3.1 km/s, 0.06 ps, 1.4%; branch 1 at q = (0, 0, 1/3), ×2, 32 cm⁻¹, 2.6 km/s, 0.07 ps, 1.3%; branch 118 at q = (1/7, 0, −1/3), ×2, 1138 cm⁻¹, 3.2 km/s, 0.15 ps, 1.3%; branch 3 at q = (1/7, 0, 0), ×2, 47 cm⁻¹, 4.6 km/s, 0.03 ps, 1.1%. The modes nearest Γ also stand for the longer waves that the mesh misses, so their shares, and those of the lowest frequencies, depend on the mesh. The four-phonon rates are sampled at random, so the lifetime and share of a mode that is scattered mostly that way can be far off.", "It would be 25% higher without four-phonon scattering, the same with one isotope of each element, and the same by relaxation times, which treat every collision as resisting the flow. Tunnelling between modes gives 99% of it, or 1.8 W/(m K), which is left out of the shares of the heat above. In grains of 100 nm, whose walls scatter every phonon, it is 1.78 W/(m K), or 100% as much. That includes 1.8 W/(m K) of tunnelling, which was calculated again with the walls' scattering added to the modes' widths. Of the heat in those grains, tunnelling aside, half is carried below 159 cm⁻¹ and nine tenths below 1118, and the lowest three branches carry 26%. With tunnelling, the conductivity within such a grain is 1.24 W/(m K) along a, 1.46 along b and 2.58 along c. Tunnelling isn't calculated again for the mean values without four-phonon scattering and with one isotope of each element, but is held at 1.8 W/(m K).", "By the fitted force constants, the lowest optical mode at Γ is 75 cm⁻¹, with 61% of its kinetic energy on O (11% on O10), 19% on Zr and 12% on P; and the lowest mode of the waves that double the cell, at q = (0, 0, 1/2), is 41 cm⁻¹, moving the atoms mostly along b, with 45% of its kinetic energy on O, 34% on Zr and 20% on P (10% on P2 and 10% on P1). A mode can be low because its atoms are heavy, so these shares needn't show which atom is held most loosely.", "At 600 K its phonons are strongly damped. Heat then also shifts their frequencies, which is left out, and can change the value by a third or more. The widths and the four-phonon share may be too high, and the conductivity too low, since the crystal has stiff bonds, with phonons up to 3775 cm⁻¹, and where such bonds swing, as in a molecular ion, this method can overstate four-phonon scattering. Hydrogen's zero-point motion is large, and its effect on the force constants is left out. In our test, r²SCAN gave LiH 1.5 times its measured conductivity, and NaH 3 times a pressed pellet's.", "A separate calculation of its harmonic spectrum, by frozen waves, found no imaginary mode at its own wavevectors."]}, "run_times": {"this_property": ["Drawing of randomly displaced supercells: 14 s on 4 vCPUs (AMD EPYC).", "r²SCAN single point, 146 runs: from 6 s (144 atoms, 3 k-points) to 64 s (240 atoms, 4 k-points) on 16 vCPUs, summing to 43 min.", "r²SCAN DFPT permittivity and Born charges with their ground state (48 atoms, 24 k-points, further k-points of its own for the field's response): 49 s on 16 vCPUs (AMD EPYC).", "phono3py and FourPhonon, phonon Boltzmann transport with three-phonon scattering and randomly sampled four-phonon processes, after a fit of force constants to given forces (48 atoms, 63 three-phonon q-points): 88 min on 16 vCPUs (Intel Xeon).", "Together these used 35 vCPU-hours."]}}